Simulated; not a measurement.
{"formula": "La6Ge2BiTe3", "space_group": "C2/m", "property": "relaxed structure and formation energy", "method": {"name": "r²SCAN+rVV10", "program": "dft"}, "notes": ["A learned potential took the relaxation's first steps, and DFT finished it. No distortion of lower symmetry was looked for, except any that an order of spins or orbitals brings, so the crystal may be unstable against one.", "The values with spin–orbit coupling rest on a further run, with no atom moved. All the others leave it out.", "The hull is built from a list of measured and predicted phases of these elements, in the same method. Most of those were relaxed by a learned potential and then loosely by DFT, which in a few left the potential's cell as it was.", "Without spin–orbit coupling, which lowers free atoms of Tl, Pb, Bi and Po, the cohesive energy is too high.", "The states at the Fermi level are averaged over about 0.1 eV.", "A label such as La1 counts that element's sites, in the structure's order.", "The formation energy is relative to double hcp La, diamond Ge, rhombohedral Bi and trigonal Te.", "Our list of phases has no other structure of this formula, so none was compared."], "structure": {"cell": {"a": 19.874, "b": 4.529, "c": 9.168, "beta": 103.61}, "sites": [["La", "4i", 0.1684, 0, 0.1055], ["La", "4i", 0.1729, 0, 0.5696], ["La", "4i", 0.4907, 0, 0.7462], ["Ge", "4i", 0.3326, 0, 0.6658], ["Bi", "2a", 0, 0, 0], ["Te", "2c", 0, 0, 0.5], ["Te", "4i", 0.3367, 0, 0.1665]], "relaxed_in": "r²SCAN+rVV10", "before_relaxation": {"source": "a calculated one from the Alexandria database", "space_group": "C2/m", "cell": {"a": 19.916, "b": 4.548, "c": 9.187, "beta": 103.42}, "sites": [["La", "4i", 0.1687, 0, 0.1051], ["La", "4i", 0.1726, 0, 0.57], ["La", "4i", 0.4909, 0, 0.7455], ["Ge", "4i", 0.3324, 0, 0.6656], ["Bi", "2a", 0, 0, 0], ["Te", "2c", 0, 0, 0.5], ["Te", "4i", 0.3367, 0, 0.1666]]}}, "values": {"formation_energy_eV_per_atom": -1.541, "energy_above_hull_meV_per_atom": 3, "cohesive_energy_eV_per_atom": 5.17, "band_gap_eV": 0.0, "states_at_fermi_level_per_eV_per_atom": 0.24, "unenhanced_sommerfeld_coefficient_mJ_per_K2_per_mol_of_atoms": 0.56, "density_g_per_cm3": 6.5, "volume_Å3_per_atom": 33.42, "magnetic_order": "none", "formation_energy_with_spin_orbit_eV_per_atom": -1.538, "band_gap_with_spin_orbit_eV": 0.0, "states_at_fermi_level_with_spin_orbit_per_eV_per_atom": 0.24, "dimensions_of_bonding": 3, "is_polar": false, "nearest_neighbours_Å": {"La–Ge": 3.05, "La–Bi": 3.22, "La–Te": 3.23}, "neighbours": {"La1": "2 Ge at 3.09 Å, 1 Bi at 3.26 Å and 3 Te (1 at 3.26 and 2 at 3.35 Å)", "La2": "3 Ge (1 at 3.09 and 2 at 3.11 Å) and 3 Te (1 at 3.34 and 2 at 3.35 Å)", "La3": "1 Ge at 3.05 Å, 2 Bi at 3.22 Å and 3 Te (2 at 3.23 and 1 at 3.34 Å)", "Ge": "6 La (1 at 3.05, 3 at 3.09 and 2 at 3.11 Å) [octahedron, angles 86 to 94°]", "Bi": "6 La (4 at 3.22 and 2 at 3.26 Å) [octahedron, angles 85 to 95°]", "Te1": "6 La (4 at 3.23 and 2 at 3.34 Å) [TeLa₆ octahedron, angles 85 to 95°]", "Te2": "6 La (1 at 3.26, 1 at 3.34 and 4 at 3.35 Å) [TeLa₆ octahedron, angles 84 to 95°]"}, "lowest_mixture_of_other_formulas": [{"formula": "La3GeTe2", "space_group": "Fddd", "share_of_atoms": 0.5, "formation_energy_eV_per_atom": -1.658, "structure_is_from": "Alexandria"}, {"formula": "La2GeTe", "space_group": "R-3m", "share_of_atoms": 0.333, "formation_energy_eV_per_atom": -1.494, "structure_is_from": "Alexandria"}, {"formula": "LaBi", "space_group": "Fm-3m", "share_of_atoms": 0.167, "formation_energy_eV_per_atom": -1.305, "structure_is_from": "the Materials Project"}], "energy_above_that_mixture_meV_per_atom": 3}, "notes_on_the_results": {"notes": ["Through its 3 Te, each La shares edges with 3 La, and corners with 9 La (La–Te–La 84 to 180°). That count leaves out Ge and Bi.", "No lower state came from starting with parallel spins."], "on_the_method": {"known_error": "On compounds with a large volume per atom in our tests, it missed measured formation enthalpies by 0.06 eV per atom and volumes by 1.7% on average. Its competing phases and elements may have used any of our builds. Put on one zero, their energies agreed within 0.13 meV per atom in nine of ten, but about one magnetic run in fifty ended in another state."}}, "run_times": {"relaxation_and_ground_state": ["The learned potential PET-MAD, first guess at the structure, which DFT may not use (12 atoms): 10 s on 4 vCPUs (AMD EPYC).", "r²SCAN+rVV10 single point (12 atoms, 24 k-points, spin-polarised): 26 s on 4 vCPUs (AMD EPYC).", "r²SCAN+rVV10 single point, 4 runs (12 atoms): from 8 s (96 k-points, light settings) to 21 s (240 k-points) on 16 vCPUs (AMD EPYC), summing to 63 s.", "r²SCAN+rVV10 relaxation (12 atoms, 96 k-points, 5 steps): 20 s on 16 vCPUs (AMD EPYC).", "r²SCAN+rVV10 single point with band energies (12 atoms, 135 k-points, bands at 178 k-points): 27 s on 16 vCPUs (AMD EPYC).", "r²SCAN+rVV10 single point with density of states (12 atoms, 80 k-points, 640-point k-mesh for the density of states): 27 s on 16 vCPUs (AMD EPYC).", "r²SCAN+rVV10+SOC single point with density of states (12 atoms, 80 k-points, 640-point k-mesh for the density of states): 1.9 min on 16 vCPUs (AMD EPYC).", "Together these used 69 vCPU-minutes."]}}